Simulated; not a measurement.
{"what": "Modifying a surface, as before an etch: O replaced by S, on bare amorphous InGaZnO₄", "coverage": "1 exchange in the cell, which is 0.9 per nm²", "series": "The coverage changes, through 1, 2, 4, 7, 9 and 14 in the cell.", "method": "Plane-wave PAW DFT in our DFT code, with a smooth cutoff centred on 570 eV, a Γ-centred 2×2 mesh, a dipole correction, and Gaussian smearing of 0.02 eV, extrapolated to zero. Slabs and gases were relaxed in r²SCAN+rVV10. RPBE, rev-vdW-DF2 and HSE06 are single points on the r²SCAN+rVV10 structures and lattice, and of those only rev-vdW-DF2 has dispersion. The cell keeps the untreated lattice, so a modified layer can be strained. Energies have no zero-point, thermal or spin–orbit terms, and none is a barrier. Each slab's energy had a search for lower electronic states, spin-polarised ones included (a lighter one in HSE06). Each gas is the lowest of a few shapes, in each functional's own lowest spin, which needn't be the measured ground state.", "starting_surface": "Ga₁₂In₁₂Zn₁₂H₆O₅₁, over 116.4 Å². The slab was cut from a glass that the learned potential PET-MAD-S 1.6 quenched from the melt, and that r²SCAN+rVV10 relaxed to zero stress. Its lower part is held, and carries three split water molecules. That potential placed the water, and annealed the slab, and r²SCAN+rVV10 then chose among several forms. This is one patch of 1.2 nm² of one glass, whose sites differ from each other and from other patches'.", "search": "Basin hopping with short anneals, on the learned potentials PET-MAD-XS and PET-MAD-S (1.6), which have no spin, tried 5,927 structures, with the added atoms on the surface, in its bonds and beneath it. The surface's own atoms could move, but none was added or lost beyond the exchange, which fixes only the net composition. A structure didn't count if a molecule had come off, if two like added atoms had bonded, if one lay among the held atoms, or if it stood over 6 Å above the starting top. DFT calculated 8 of them and relaxed 6, with PET-MAD-S choosing the optimiser's steps. The lowest in this cell needn't be the real surface's form, nor one that it can reach.", "known_errors": "This surface's values haven't been checked against measurements. On elemental metals, r²SCAN+rVV10 overbound 14 measured adatoms by a mean 12% of their bonds (0.41 eV), and RPBE erred by 5%. Against nine measured enthalpies of reactions among main-group gases, the bare electronic energies were off by a mean 2% (0.16 eV) in r²SCAN+rVV10, 8% in RPBE, 5% in rev-vdW-DF2 and 2% in HSE06. Against four of tungsten's fluorides, which also lack spin–orbit coupling, r²SCAN+rVV10 overbound by a mean 7% (0.9 eV). Removal energies haven't been checked against measurements, and aren't etch rates. They can jump by several eV between coverages, with how well the hole heals. Of about 1,600 whose remaining atoms another calculation also reached, a fifth were over 10% lower with the rest in its lowest known form. RPBE's removal energies can be far below the others'. In one test each on Si, TiN and HfO₂, relaxing the slabs in RPBE at its own volume raised them by 1, 5 and 19% (up to 0.65 eV), which closed under a fifth of that difference. A second search, twice as hard and from another seed, ended over 0.05 eV a cell above or below the first in 3 of 78 plain overlayers, and in 33 of 76 rebuilt layers. Those 33 differed by a median 3% of the mean reaction energy (0.04 eV), and four by over 10%. On the same structures and one k-point, VASP differed from our DFT code by a mean 0.7% in both 173 reaction energies (0.01 eV) and 100 removal energies (0.03 eV).", "lowest_structure_in_r²SCAN+rVV10": "The added atoms lie on the surface, and break none of its back bonds.", "reaction_energies_eV (negative is downhill)": [{"reaction": "O(surface) + H₂S(g) → S(surface) + H₂O(g)", "mean_from_the_starting_surface": {"r²SCAN+rVV10": -1.44, "RPBE": -1.37, "rev-vdW-DF2": -1.37, "HSE06": -1.49}, "methods_on_its_sign": "they agree"}, {"reaction": "O(surface) + 1/2 S₂(g) → S(surface) + 1/2 O₂(g)", "mean_from_the_starting_surface": {"r²SCAN+rVV10": 0.22, "RPBE": 0.23, "rev-vdW-DF2": 0.28, "HSE06": 0.19}, "methods_on_its_sign": "they agree"}], "the_modified_layer": {"about": "All in r²SCAN+rVV10, as means over each group. For the surface's own atoms, two numbers are the values before and after the modification. Bonds are judged by distance. A back bond joins two of the starting surface's atoms, other than H and terminal groups, and counts as broken once it's 25% longer or another atom has gone into it. ICOHP (more negative for a stronger covalent bond, and not a bond energy) and the bond order ICOBI come from our DFT code's own, still provisional projection, and compare only between bonds of the same elements. Bader's charges are left out where their basins are in doubt. Löwdin's depend on the projection, and show only trends.", "added_atoms": [{"atoms": "1 S, bonded to 3 Zn", "height_over_those_Å": 1.17, "Bader_charge_e": -0.86, "Löwdin_charge_e": -0.92, "S–Zn": {"length_Å": 2.251, "range_Å": [2.21, 2.29], "ICOHP_eV": -2.63, "ICOBI": 0.44}}], "lowest_and_highest_added_atom_over_the_starting_top_Å": [-1.06, -1.06], "mean_distance_to_the_nearest_like_added_atom_Å": {"S": 10.76}, "the_surface's_atoms": [{"atoms": "3 Zn, bonded to 1 S of the added atoms", "rise_Å": 0.06, "Bader_charge_e": [1.3, 1.17], "change_of_Löwdin_charge_e": -0.07, "back_bonds_an_atom": {"before": 3.3, "kept": 2.3, "lost_in_the_exchange": 1.0, "new": {"O": 0.3}}, "kept_back_bonds": {"to": "O", "length_Å": [1.97, 1.97], "ICOHP_eV": [-1.8, -1.77], "ICOBI": [0.236, 0.227]}}], "broken_back_bonds_in_the_cell": 0}, "levels_eV": {"about": "The edges are the highest filled and lowest empty levels on the mesh, from the vacuum over the top face. The whole slab's are often states of its untreated back, so the upper half's take only levels with a third or more of their weight above about the starting slab's middle, and can jump by 1 eV or more as a level crosses that share. They are a thin slab's, which may be surface states, and aren't the bulk's ionisation energy or electron affinity.", "edges": {"r²SCAN+rVV10": {"before": {"whole_slab": [-7.22, -5.3], "upper_half": [-7.22, -5.3]}, "after": {"whole_slab": [-7.29, -5.36], "upper_half": [-7.29, -5.36]}}, "HSE06": {"before": {"whole_slab": [-8.01, -4.99], "upper_half": [-8.01, -4.99]}, "after": {"whole_slab": [-8.07, -5.07], "upper_half": [-8.07, -5.07]}}}, "rise_of_the_vacuum_level_over_the_held_atoms'_potential": {"r²SCAN+rVV10": 0.09, "RPBE": 0.09, "rev-vdW-DF2": 0.07, "HSE06": 0.1}}, "other_structures": {"others_that_r²SCAN+rVV10_relaxed_to_within_0.01_to_0.2_eV_a_cell": 1, "some_with_other_sites_or_bonds (which needn't be the next lowest)": [{"r²SCAN+rVV10_energy_above_this_one_eV_a_cell": 0.11, "added_atoms": "1 S bonded to 2 Ga. Broken bonds of the surface's own: 0."}, {"r²SCAN+rVV10_energy_above_this_one_eV_a_cell": 0.31, "added_atoms": "1 S bonded to 3 Zn. Broken bonds of the surface's own: 1. New ones: 1."}]}, "structure": {"about": "Relaxed in r²SCAN+rVV10, in Cartesian Å, and without its 63 deepest atoms.", "cell": [[10.829, 0.0, 0.0], [0.318, 10.751, 0.0], [0.0, 0.0, 31.0]], "added": ["S 2.81 8.76 12.29"], "others": ["O 0.47 3.87 13.35", "O 7.33 7.82 12.97", "O 10.37 6.85 12.51", "O 3.90 3.34 12.43", "In 1.95 3.11 12.24", "Ga 10.73 5.06 12.17", "Ga 8.54 6.78 12.10", "Zn 0.71 8.15 11.95", "O 8.84 4.94 11.82", "Ga 7.03 8.88 11.52", "Zn 9.01 0.12 11.42", "O 9.39 1.94 11.37", "O 7.46 10.63 11.23", "Zn 1.96 10.46 11.08", "Ga 8.27 3.38 11.03", "O 1.39 1.54 10.99", "O 6.53 2.88 10.92", "O 10.70 9.60 10.87", "Ga 4.69 3.29 10.85", "O 1.19 4.72 10.80", "O 8.38 7.83 10.56", "Zn 3.94 8.47 10.33", "O 5.83 8.43 10.18", "O 4.34 1.68 9.90", "In 6.38 1.17 9.68", "In 10.67 2.06 9.62", "O 4.25 4.57 9.59", "O 2.85 10.25 9.32", "O 9.02 3.41 9.30"]}, "second_search": {"method": "A random sample of series was searched again, twice as hard and from another seed, with the same DFT. The rest of this record is the first search's.", "lowest_structure_in_r²SCAN+rVV10": "The added atoms lie on the surface, and break none of its back bonds.", "mean_energy_of O(surface) + H₂S(g) → S(surface) + H₂O(g), eV": {"r²SCAN+rVV10": -1.44, "RPBE": -1.36, "rev-vdW-DF2": -1.37}, "rise_of_the_vacuum_level_eV": {"r²SCAN+rVV10": 0.09, "RPBE": 0.09, "rev-vdW-DF2": 0.07}}, "run_times": ["r²SCAN+rVV10 relaxation of the starting surface in our DFT code, with other functionals' single points (93 atoms): 1,005 s on 16 vCPUs (Intel Xeon).", "r²SCAN+rVV10 relaxations of a gas in our DFT code, with other functionals' single points, 4 runs (2 to 3 atoms): 143 to 800 s each on 8 vCPUs (AMD EPYC).", "relaxations with the treatment undone, on the learned potential PET-MAD-S (1.6): 160 s on 16 vCPUs (Intel Xeon).", "HSE06 single points in our DFT code, from r²SCAN+rVV10's states (93 atoms): 36 s on one H200.", "basin hopping on the learned potentials PET-MAD-XS and PET-MAD-S (1.6), 4 runs (93 atoms): 710 to 1,969 s each on 16 vCPUs (AMD EPYC, Intel Xeon).", "r²SCAN+rVV10 relaxations of a coverage's candidates in our DFT code, with other functionals' single points, 2 runs (93 atoms): 1,125 to 2,672 s each on 16 vCPUs (AMD EPYC, AMD EPYC 9755).", "HSE06 single points in our DFT code, from r²SCAN+rVV10's states (93 atoms): 1,447 s on 32 vCPUs (AMD EPYC 9755)."]}